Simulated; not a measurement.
{"formula": "Sr2Ca2Pd3", "space_group": "C2/m", "property": "plasma frequency and Fermi velocity", "method": {"name": "r²SCAN", "program": "The DFT code and BoltzTraP2 26.3.1", "known_error": "In our tests on 28 metals, its plasma frequencies missed the measured ones by 13% in the median and were mostly too high, most of all in the magnets Fe and FeSn, at 1.7 and 2.6 times the measured."}, "notes": ["BoltzTraP2 interpolated the bands from 2269 irreducible k-points. The sums over the Fermi surface are at 300 K, without spin–orbit coupling. The plasma frequency is Drude's, unscreened. All electrons are taken to have one mean free path λ, which isn't calculated. Correlations that make electrons heavier are left out."], "structure": {"cell": {"a": 11.827, "b": 4.555, "c": 9.039, "beta": 129.05}, "sites": [["Sr", "4i", 0.0843, 0, 0.3829], ["Ca", "4i", 0.3224, 0, 0.9331], ["Pd", "2a", 0, 0, 0], ["Pd", "4i", 0.3523, 0, 0.327]], "relaxed_in": "r²SCAN", "starting_structure": "a calculated one from the Alexandria database"}, "values": {"plasma_frequency_eV": 3.38, "rms_fermi_velocity_1e5_m_per_s": 5.57, "resistivity_times_mean_free_path_1e-16_ohm_m2": 25.1, "lowest_plasma_frequency_eV": 2.74, "highest_plasma_frequency_eV": 4.15, "resistivity_times_mean_free_path_along_best_axis_1e-16_ohm_m2": 16.9, "resistivity_times_mean_free_path_along_worst_axis_1e-16_ohm_m2": 35.8}, "ground_state": {"method": "r²SCAN", "program": "dft", "energy_above_hull_meV_per_atom": 64, "magnetic_order": "none"}, "notes_on_the_results": {"notes": ["The plasma frequency is 4.15 eV at 5° from the normal to the bc plane, 3.09 along b and 2.74 at 5° from c, with a root mean square of 3.38. On their own k-mesh, these sums have 0.38 states per eV and atom at the Fermi level.", "The resistivity times λ is 16.9 × 10⁻¹⁶ Ω m² at 5° from the normal to the bc plane, 30.7 along b and 35.8 at 5° from c, with a harmonic mean of 25.1."]}, "run_times": {"this_property": ["r²SCAN single point with band energies, 8 runs (7 atoms, 288 k-points): from 9 s (bands at 104 k-points) to 23 s (bands at 1,135 k-points) on 16 vCPUs (AMD EPYC), summing to 2.2 min.", "BoltzTraP2, band interpolation and Boltzmann transport, 4 runs (7 atoms, 4 bands): from 3 s (104 irreducible k-points) to 26 s (2,269 irreducible k-points) on 4 vCPUs (AMD EPYC), summing to 36 s.", "Together these used 37 vCPU-minutes."]}}